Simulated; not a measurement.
{"formula": "Fe5RuAl6", "space_group": "P2/m", "property": "electric field gradients and quadrupole couplings", "method": {"name": "r²SCAN", "program": "dft", "known_error": "In our tests on 74 crystals, none a known magnet or with a U, 83 quadrupole couplings lay typically 10% from the measured ones, but small ones can be far off, and in four salts with nearly degenerate d orbitals Fe's Mössbauer splittings were mostly 1.6 to 3 times too large."}, "notes": ["The gradients are for atoms at rest. Vzz is the tensor's principal value of largest size. A coupling is the size of eQVzz/h, for the isotope's tabulated quadrupole moment Q (Stone, IAEA, INDC(NDS)-0833, 2021). A site's number counts its element's sites in the structure's order.", "The gradients are those of the magnetic state, whose order, uneven filling of the orbitals or slight distortion can give a site a gradient or an asymmetry that the structure's symmetry forbids. Where it makes a site's atoms differ, the largest is given. An NQR line leaves out the hyperfine field of that order, which would split it.", "The remaining notes are on the crystal's structure and ground state.", "r²SCAN puts the magnetic metals Cr, Fe and Co too low in energy beside many of their compounds, so one that has been made can seem unstable, most of all where that element is among its competing phases.", "r²SCAN can give a metal moments that are too large, or that the real one lacks, and can choose the wrong order."], "caution": "Some of these results are doubtful; see the notes after them.", "values": {"sites": {"Fe1": {"Vzz_1e21_V_per_m2": 1.23, "asymmetry": 0.18}, "Fe2": {"Vzz_1e21_V_per_m2": 2.3, "asymmetry": 0.04}, "Fe3": {"Vzz_1e21_V_per_m2": 2.67, "asymmetry": 0.36}, "Ru": {"Vzz_1e21_V_per_m2": -1.5, "asymmetry": 0.47, "isotope": "101Ru", "quadrupole_coupling_size_MHz": 16.7, "highest_NQR_line_MHz": 4.81}, "Al1": {"Vzz_1e21_V_per_m2": -1.17, "asymmetry": 0.99, "isotope": "27Al", "quadrupole_coupling_size_MHz": 4.15, "highest_NQR_line_MHz": 1.1}, "Al2": {"Vzz_1e21_V_per_m2": 0.65, "asymmetry": 0.88, "Vzz_axis": "at 67° to its shortest bond (to Fe)", "isotope": "27Al", "quadrupole_coupling_size_MHz": 2.31, "highest_NQR_line_MHz": 0.624}}}, "structure": {"cell": {"a": 4.072, "b": 5.957, "c": 6.371, "beta": 104.43}, "sites": [["Fe", "1a", 0, 0, 0], ["Fe", "2m", 0.3596, 0, 0.6479], ["Fe", "2n", 0.3603, 0.5, 0.6492], ["Ru", "1b", 0, 0.5, 0], ["Al", "2j", 0.5, 0.2405, 0], ["Al", "4o", 0.131, 0.2451, 0.3194]], "relaxed_in": "r²SCAN", "starting_structure": "a calculated one from the Alexandria database"}, "ground_state": {"method": "r²SCAN", "program": "dft", "energy_above_hull_meV_per_atom": 81, "magnetic_order": "antiferromagnetic"}, "notes_on_the_results": {"notes": ["By Löwdin's projections, Al1's p orbital along the axis of Vzz holds 0.78 electrons, and the two across it 0.79 each on average; Al2's p orbital along the axis of Vzz holds 0.79 electrons, and the two across it 0.82 each on average. These counts move charge from anions to cations, so they compare only between sites with like neighbours, and to about 0.03 electron. In our tests an imbalance of under 0.2 electron followed the gradient poorly.", "At Fe1, Fe2, Fe3 and Ru, a coarser mesh of k-points may change the gradient by up to a quarter, or by 0.04 × 10²¹ V/m² where it is small.", "Where the asymmetry is near 1, Vzz's sign and axis say little."]}, "run_times": {"this_property": ["r²SCAN single point with electric field gradients, 2 runs (24 atoms, spin-polarised): 58 s (294 k-points) and 95 s (648 k-points) on 16 vCPUs (AMD EPYC).", "r²SCAN single point (24 atoms, 288 k-points, spin-polarised): 87 s on 16 vCPUs (AMD EPYC).", "Together these used 64 vCPU-minutes."]}}